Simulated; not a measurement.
{"property": "migration barrier of a dopant or an impurity", "host": "WS2", "host_structure": "bulk 2H", "guest": "Be", "defect": "interstitial Be", "charge": 2, "unpaired_electrons": 0, "choice_of_charge": "Only this charge was tried. It needn't be the stable one at a given Fermi level.", "definition": "The highest point of the lowest path that was found on which the guest can travel without end in at least one direction, counted from the defect's lowest form (a form is a relaxed local minimum), at a fixed charge and spin. As for diffusion in equilibrium, the path needn't pass through that form, though a guest that starts there has to get out of it first. The guest may take a host atom's site while that atom stays beside it (within 3.3 Å for the lowest form, unless the path has a lower one, and about 4.7 Å on the way, or 0.3 Å more in the larger cell). It leaves out the energy to form the defect, and any trapping at others.", "method": "Plane-wave PAW DFT in our DFT code, on the host's measured lattice (Schutte et al., 1987, doi:10.1016/0022-4596(87)90057-0), with the supercell fixed and all atoms free, but for one far atom in each layer, whose two coordinates along the layer were fixed to keep the layers in register. Forms were relaxed from many starts and joined by climbing-image elastic bands, in r²SCAN at 420 eV, in 72 sites with one mean-value k-point. The search then went on from its low forms and hops in 192 sites with one mean-value k-point. In all it took 47 relaxations and 18 bands in r²SCAN. r²SCAN's barrier is from single points on the deciding structures, at 520 eV with 2×2×2 k-points. HSE06's adds to each of those the change from r²SCAN to HSE06 in the 72-site cell, where both relaxed the forms and the bands. HSE06 had no search of its own. The barrier has no spin polarisation. Single points at 420 eV, with the searches' k-points, then tested the lowest form and the highest saddle against r²SCAN's triplet and, if that lay under 2.5 eV above, against a start with opposite spins. Warnings about magnetism can come from those. A charged cell has a uniform background, and no correction, which would nearly cancel in a barrier. There is no zero-point, thermal, spin–orbit or added dispersion term.", "known_errors": "Against measured barriers of interstitials, r²SCAN missed 13 in covalent semiconductors, mostly silicon, by 0.11 eV on average (at worst 0.75 too low); 5 of H, Li and He in TiO₂, SnO₂ and In₂O₃ by 0.42 eV on average (at worst 1.15 too low); and 10 loosely measured ones, most in nitrides, by 0.43 eV on average (at worst 1.15 too low). HSE06 did about as well. None was of a halogen or in HfO₂, ZrO₂ or Al₂O₃, and a measured barrier can include trapping or be along a harder direction. The search can miss a lower form or path. A second one, with other random starts and twice the effort, moved 3 of 97 barriers by over 0.1 eV. VASP, on the same structures, came within 0.02 eV of 18 r²SCAN barriers of closed-shell defects in hosts with a gap, on average, and 0.11 at worst.", "migration_barrier_eV": {"r2SCAN": 0.71, "HSE06": 0.72}, "r2SCAN_barrier_is_for_travel": "within the (0 0 1) plane", "directions": {"about": "These are r²SCAN's as relaxed, and those by extent count from form A. Directions and planes are in the conventional cell, and stand for their equivalents, which together may span more dimensions than one path does. All but the lowest had a lighter search, and so are upper bounds.", "r2SCAN_barriers_by_extent_of_travel_eV": {"within the (0 0 1) plane": 0.71}}, "path": {"about": "Structures and energies here are r²SCAN's as relaxed, before the final single points, and energies count from form A. A letter stands for all of a form's copies by symmetry, and a hop may be taken either way. Up to five of the lowest forms are listed, with those on the path. Other atoms than those named may lie well off their sites.", "forms": {"A": {"r2SCAN_energy_eV": 0.0, "is": "Be between the sites. Nearest to the guest are 4 S at 2.06 to 2.09 Å."}, "B": {"r2SCAN_energy_eV": 0.7, "is": "Be between the sites. Nearest to the guest are 6 S at 2.30 to 2.33 Å."}, "C": {"r2SCAN_energy_eV": 6.54, "is": "Be between the sites. Nearest to the guest are 2 S at 1.79 Å and 3 W at 2.05 to 2.06 Å."}}, "hops": [{"hop": 1, "between": ["B", "A"], "largest_moves": "Be by 1.9 Å", "r2SCAN_energies_along_it_eV": [0.7, 0.71, 0.61, 0.24, 0.0], "is_the_highest": true}], "a_sequence_of_hops_that_repeats": [1, 1], "at_the_highest_saddle": "Nearest to the guest are 3 S at 2.07 to 2.13 Å."}, "r2SCAN_as_relaxed_by_sites_in_the_supercell_eV": {"72": 0.72, "192": 0.71, "72, for the larger cell's form and saddle": 0.72}, "structures": {"about": "The cells are the host's measured ones. The atoms are those within 4.5 Å of the guest, in Å from it, as r²SCAN relaxed them. The saddle needn't lie beside the lowest form.", "space_group": "P6_3/mmc (194)", "conventional_cell_ang": [[3.153, 0.0, 0.0], [-1.577, 2.731, 0.0], [0.0, 0.0, 12.323]], "supercell_ang": [[12.612, 0.0, 0.0], [-6.306, 10.922, 0.0], [0.0, 0.0, 24.646]], "lowest_form": ["Be 0.00 0.00 0.00", "S 0.00 0.00 2.06", "S 0.00 1.85 -0.97", "S 1.61 -0.93 -0.97", "S -1.61 -0.93 -0.97", "W 0.00 0.00 -2.58", "S 1.58 2.74 2.03", "S 3.17 0.00 2.03", "S -1.59 2.74 2.03", "S -3.17 0.00 2.03", "S 1.58 -2.75 2.03", "S -1.58 -2.75 2.03", "S 3.17 1.83 -0.99", "S 0.00 -3.66 -0.99", "S -3.17 1.83 -0.99", "W 0.00 1.85 3.59", "W 1.60 -0.92 3.59", "W -1.60 -0.92 3.59", "W 1.59 2.73 -2.56", "W 3.16 0.02 -2.56", "W 1.56 -2.75 -2.55", "W -1.60 2.73 -2.55", "W -1.56 -2.75 -2.56", "W -3.16 0.02 -2.56"], "highest_saddle": ["Be 0.00 0.00 0.00", "S 1.13 0.66 1.61", "S 1.10 -1.16 -1.41", "S -0.45 1.53 -1.41", "S -0.43 -2.03 1.59", "S -1.97 0.65 1.59", "S -2.01 -1.16 -1.43", "W 1.15 0.67 -3.00", "S 2.73 1.58 -1.43", "W 1.16 -1.17 3.18", "W -0.43 1.59 3.18", "W -0.45 -2.08 -3.00", "W -2.02 0.66 -3.00", "S 2.73 -2.06 1.60", "S -0.42 3.41 1.60", "W -2.00 -1.15 3.17", "S -0.44 -3.89 -1.43", "S -3.59 1.57 -1.43", "S -3.58 -2.06 1.60", "W 2.75 1.59 3.15"]}, "warnings_in_any_run_including_those_set_aside": {"cutoff_below_recommended": "The cutoff of 420 eV is below the recommended 500 eV.", "changed_orbitals": "An atom's p, d or f electrons moved to other orbitals or atoms between two SCF runs.", "neb_end_point": "The last end point has a residual force of 0.0539 eV/Å, so the barrier from this end point is underestimated.", "lost_moment": "An atom or the cell lost its initial magnetic moment.", "neb_electronic_states": "The barrier may be based on energies from two different electronic states."}, "run_times": ["a first look at one charge, with several r²SCAN relaxations side by side, in our DFT code (73 atoms): 217 s on 16 vCPUs (AMD EPYC).", "a stretch of the search, which is many r²SCAN relaxations and elastic bands, in our DFT code, 2 runs (73 to 193 atoms): 1,906 to 2,481 s each on 16 vCPUs (AMD EPYC).", "r²SCAN single point, in our DFT code, 2 runs (73 atoms): 18 to 19 s each on 16 vCPUs (AMD EPYC).", "r²SCAN single point, at the higher cutoff and on the finer mesh, in our DFT code, 2 runs (193 atoms): 236 to 244 s each on 16 vCPUs (AMD EPYC).", "relaxations in r²SCAN and then in HSE06, in our DFT code (73 atoms): 78 s on 16 vCPUs (AMD EPYC).", "elastic bands in r²SCAN and then in HSE06, with their ends' relaxations, in our DFT code (73 atoms): 385 s on 16 vCPUs (AMD EPYC).", "HSE06 single point, in our DFT code (73 atoms): 63 s on 16 vCPUs (AMD EPYC).", "r²SCAN single points that test a closed shell against spin-polarised states, in our DFT code (193 atoms): 469 s on 16 vCPUs (AMD EPYC).", "r²SCAN and HSE06 single points that test a closed shell against spin-polarised states, in our DFT code, 2 runs (73 atoms): 392 to 414 s each on 16 vCPUs (AMD EPYC)."]}